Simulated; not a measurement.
{"formula": "GaAlO3", "space_group": "C2/m", "property": "point defect", "of": {"defect": "Yb on Ga's site"}, "method": {"name": "r²SCAN supercell at one k-point, searched from several starting structures in PBEsol, corrected for its size, and set against HSE06's band edges", "program": "VASP 6.6.1, with our DFT code for the band edges and the permittivity, and pydefect 0.10.1 for the correction", "known_error": "Levels of a 4f shell weren't checked against measurement, but in r²SCAN Eu's lay 1.1 and 2.9 eV nearer the valence band, in two crystals, than an empirical model of spectra puts them; formation energies were 0.5 eV off for Schottky and Frenkel pairs, nearly all in halides, and a like calculation of neutral oxygen vacancies was 0.8 eV off."}, "notes": ["Charges from +3 to −1 were calculated, in a supercell of 100 atoms whose images lie 10.3 Å apart. There, at one mean-value k-point, away from Γ, VASP relaxed 28 defect structures with PBEsol, and then, with r²SCAN, the best at each charge that the defect held. A relaxation stops, often at its first step in the second functional, once it is predicted to gain under 4 meV more in the first or 8 meV in the second, and that gain is counted. One that runs out of steps may have up to 50 meV left. The size correction (after Kumagai and Oba) uses a static permittivity of 8.4 to 11.1 by axis.", "Only the nearest neighbours are listed, so longer bonds may be left out.", "The remaining notes are on the crystal's structure and ground state.", "The gap in r²SCAN is typically 20 to 30% too narrow, by our tests."], "caution": "Some of these results are doubtful; see the notes after them.", "values": {"stable_charges": null, "transition_levels": null, "formation_energy_with_fermi_level_at_valence_band_top_eV": null, "formation_energy_with_fermi_level_in_mid_gap_eV": null}, "structure": {"cell": {"a": 12.003, "b": 2.954, "c": 5.724, "beta": 104.26}, "sites": [["Ga", "4i", 0.0915, 0, 0.2969], ["Al", "4i", 0.3399, 0, 0.1816], ["O", "4i", 0.1651, 0, 0.6174], ["O", "4i", 0.1751, 0, 0.0611], ["O", "4i", 0.4988, 0, 0.2409]], "relaxed_in": "r²SCAN", "starting_structure": "an ordered model of a disordered alloy, made by putting other elements into a structure from the Materials Project or the Crystallography Open Database and relaxing it with the learned potential PET-OMat"}, "ground_state": {"method": "r²SCAN", "program": "our DFT code", "energy_above_hull_meV_per_atom": 2, "magnetic_order": "none"}, "notes_on_the_results": {"notes": ["The band edges are HSE06's, by our DFT code, 5.1 eV apart. Aligned by the mean electrostatic potential, HSE06's valence-band top lies 0.88 eV below r²SCAN's, and its conduction-band bottom 0.28 eV above r²SCAN's, whose gap is 3.97 eV with the supercell's settings. Unless it is said below, a deep level stays put while those edges move, so its depth changes by that edge's shift.", "The defect's levels aren't settled, since at a charge of +3, +2 and +1 a run didn't finish or didn't settle.", "The study goes on without counting those runs of the defect, so none of the numbers below is settled. That leaves no calculated state at a charge of +2, though one there may be stable. It may lie far lower, so any formation energy below may be far too high, and any charge beyond those that were calculated is a guess. As the Fermi level rises through the gap, the defect's charge goes from +1 to 0, then −1. (+1/0) lies 0.09 eV above the valence-band top and 5.04 eV below the conduction-band bottom. (0/−1) lies 4.50 eV above the valence-band top and 0.64 eV below the conduction-band bottom. A missing state could only deepen the acceptor level.", "At a charge of −1, it has 4 O at 2.08 to 2.11 Å, where Ga had 4 O at 1.83 to 1.87 Å. At a charge of 0, with one unpaired electron and 97% of the atoms' spin on one Yb, it has 4 O at 2.02 to 2.06 Å, where Ga had 4 O at 1.83 to 1.87 Å. At a charge of +1, it has 4 O at 2.01 to 2.09 Å, where Ga had 4 O at 1.83 to 1.87 Å.", "Formation energy, not settled: 2.36 eV with the Fermi level in mid-gap (2.27 eV at the valence-band top and 1.73 eV at the conduction-band bottom), under the conditions of growth that favour the defect most, with chemical potentials, counted from the elements at 0 K, of −7.35 eV for Yb and −3.57 eV for Ga, in equilibrium with solid Al₂O₃ from the Materials Project, solid Ga₂O₃ from the Materials Project and solid Yb₃Al₅O₁₂ from the Materials Project. These energies put the crystal 2 meV per atom above its competing phases of other formulas, which is within the functional's error, so it is taken as level with them, which narrows the chemical potentials' range or fixes them.", "At a charge of −1 the defect can capture a hole from the valence-band top, which frees 4.50 eV. Its luminescence isn't settled, since its levels aren't, so these numbers are only for information. The atoms then move, by 1.4 amu^½ Å in mass-weighted distance, and give 0.69 eV to phonons, so the emission peaks at 3.81 eV. Of that relaxation, 0.38 eV is the correction for the cell's size, mostly for the ions' polarisation beyond it. The motion and its forces are only those within the cell. By the forces that set off that motion, the phonons' mean energy is 85 meV, and so the Huang–Rhys factor is 8.1. That makes the band 0.57 eV wide at half its height in the cold, and 0.59 eV at 300 K. The two states' parabolas cross 5.2 eV up, which is the classical barrier to capture without light. Any error in HSE06's gap passes into these energies.", "At a charge of +3, +2, +1 and −1 at least one starting structure didn't settle, or rearranged the whole cell, and is left out. Where Yb has a partly filled d or f shell, its levels are less sure, since r²SCAN misplaces such a shell. Spin–orbit coupling is left out, though it is strong in the f shell of Yb. (+1/0) lies inside r²SCAN's own valence band, and is in the gap only if it really stays put while that edge moves to HSE06's."]}, "run_times": {"this_property": ["Our DFT code, r²SCAN single point (10 atoms, 96 k-points): 6 s on 4 vCPUs (AMD EPYC).", "Our DFT code, HSE06 single point with band energies (10 atoms, 80 k-points, bands at 3 k-points): 32 s on 16 vCPUs (AMD EPYC).", "Our DFT code, r²SCAN single point with band energies (10 atoms, 200 k-points, bands at 4 k-points): 9 s on 4 vCPUs (AMD EPYC).", "Our DFT code, r²SCAN DFPT Γ-point phonons, permittivity and Born charges with their ground state (10 atoms, 96 k-points, further k-points of its own for the field's response): 14 s on 16 vCPUs (AMD EPYC).", "pydefect, finite-size charge corrections, 13 runs: 2 to 3 s each on 4 vCPUs, summing to 33 s.", "Its runs, timed or not, include those on the perfect crystal, and any on an element, but not those behind its hull of competing phases."]}}